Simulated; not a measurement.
{"formula": "BaF2", "space_group": "Fm-3m", "property": "point defect", "of": {"defect": "Nd on Ba's site"}, "method": {"name": "r²SCAN supercell at one k-point, searched from several starting structures in PBEsol, corrected for its size, and set against HSE06's band edges, with the 4f electrons of Nd held in the core, as many as Nd³⁺ has", "program": "VASP 6.6.1, with our DFT code for the band edges and the permittivity, and pydefect 0.10.1 for the correction", "known_error": "This sort of defect wasn't checked systematically, but donors' levels deeper than 0.1 eV were 0.4 eV from measured ones on average, and anion vacancies' 0.6 eV; any level at which the 4f shell of Nd gains or loses an electron is missing, and so is any charge that needs one; formation energies were 0.5 eV off for Schottky and Frenkel pairs, nearly all in halides, and a like calculation of neutral oxygen vacancies was 0.8 eV off."}, "notes": ["The 4f electrons of Nd are held in the core, so any band edge, level or trapping that they would bring is left out.", "The remaining notes are on the crystal's structure and ground state.", "The gap of a halide in r²SCAN is typically 25 to 35% too narrow, by our tests."], "caution": "Some of these results are doubtful; see the notes after them.", "structure": {"cell": {"a": 6.194}, "sites": [["Ba", "4a", 0, 0, 0], ["F", "8c", 0.25, 0.25, 0.25]], "relaxed_in": "r²SCAN", "starting_structure": "a measured one from the Crystallography Open Database"}, "values": {"host_band_gap_eV": 8.77, "stable_charges": [1, 0], "further_charges_may_be_stable": true, "transition_levels": [{"charges": "+1/0", "above_valence_band_eV": null, "below_conduction_band_eV": null}], "formation_energy_with_fermi_level_at_valence_band_top_eV": {"+1": -7.23, "0": null, "-1": 9.32, "-2": 17.86, "-3": 27.3}, "formation_energy_with_fermi_level_in_mid_gap_eV": -2.85, "growth_for_these_energies": {"favours_the_defect": "most", "chemical_potentials_from_elements_at_0_K_eV": {"Nd": 0.0, "Ba": -0.52}, "in_equilibrium_with": ["elemental Nd", "solid Ba₄Nd₃F₁₇ from the Materials Project"]}, "unpaired_electrons_outside_4f_shells": {"+1": 0, "0": 1}}, "ground_state": {"method": "r²SCAN", "program": "our DFT code", "energy_above_hull_meV_per_atom": 0, "magnetic_order": "none"}, "notes_on_the_results": {"notes": ["Charges from +1 to −3 were calculated, in a supercell of 48 atoms whose images lie 10.7 Å apart. There, at one mean-value k-point, away from Γ, VASP relaxed 19 defect structures with PBEsol, and then, with r²SCAN, the best at each charge that the defect held. A relaxation stops, often at its first step in the second functional, once it is predicted to gain under 4 meV more in the first or 8 meV in the second, and that gain is counted. One that runs out of steps may have up to 50 meV left. The size correction (after Kumagai and Oba) uses a static permittivity of 7.7.", "Aligned by the mean electrostatic potential, HSE06's valence-band top lies 1.02 eV below r²SCAN's, and its conduction-band bottom 0.39 eV above r²SCAN's, whose gap is 7.35 eV with the supercell's settings. Unless it is said below, a deep level stays put while those edges move, so its depth changes by that edge's shift.", "It isn't known whether the defect can turn negative.", "At a charge of +1, it has 8 F at 2.42 Å, where Ba had 8 F at 2.68 Å. At a charge of 0 the defect has the localised electron. 83% of its orbital is on one Nd. The Nd's 8 bonds to F, of 2.42 Å, lengthen by 0.14 Å.", "The following capture's numbers are only for information, and aren't settled, since the energy of one of its two charges isn't. At a charge of 0 the defect can capture a hole from the valence-band top, which frees 7.54 eV. The atoms then move, by 2.5 amu^½ Å in mass-weighted distance, and give 1.47 eV to phonons, so the emission peaks at 6.07 eV. Of that relaxation, 0.64 eV is the correction for the cell's size, mostly for the ions' polarisation beyond it. The motion and its forces are only those within the cell. By the forces that set off that motion, the phonons' mean energy is 40 meV, and so the Huang–Rhys factor is 37. That makes the band 0.57 eV wide at half its height in the cold, and 0.71 eV at 300 K. The two states' parabolas cross 6.3 eV up, which is the classical barrier to capture without light. Any error in HSE06's gap passes into these energies.", "At a charge of 0 the electron settles deeply on Nd, whose empty d levels r²SCAN may put far too low, so that charge's energy and levels aren't settled.", "These numbers aren't settled, and are only for information. With the Fermi level at the valence-band top, the formation energy came out at 0.31 eV at a charge of 0. A localised carrier's energy is from an orbital of the distorted cell without it, and moves with its band edge from r²SCAN to HSE06. Counted from the valence-band top, the runs put the level (+1/0) at 7.54 eV.", "F₂ is taken as no richer than at 1000 K and 1 bar, and all else is at 0 K. With the Fermi level less than 7.23 eV above the valence-band top its energy is below zero, so it would form until it had pushed the Fermi level back.", "Only the nearest neighbours are listed, so longer bonds may be left out. HSE06 often makes so wide a gap too narrow, by a few tenths of an eV or, in the widest, by over 2 eV, so levels may lie further from one edge or both than is given, and one just inside the true gap may be missed. The edges' error also passes into the formation energies of charged states, and of those with a shallow or localised carrier."]}, "run_times": {"this_property": ["Our DFT code, r²SCAN single point (3 atoms, 6×6×6 k-mesh): 4 s on 4 vCPUs (AMD EPYC).", "Our DFT code, HSE06 single point with band energies (3 atoms, 5×5×5 k-mesh, bands at 2 k-points): 8 s on 16 vCPUs (AMD EPYC).", "Our DFT code, r²SCAN single point with band energies (3 atoms, 7×7×7 k-mesh, bands at 4 k-points): 4 s on 4 vCPUs (AMD EPYC).", "Our DFT code, r²SCAN DFPT Γ-point phonons, permittivity and Born charges with their ground state (3 atoms, 6×6×6 k-mesh, further k-points of its own for the field's response): 9 s on 4 vCPUs (AMD EPYC).", "pydefect, finite-size charge corrections, 29 runs: 2 to 3 s each on 4 vCPUs, summing to 66 s.", "Its runs, timed or not, include those on the perfect crystal, and any on an element, but not those behind its hull of competing phases."]}}